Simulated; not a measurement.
{"formula": "Rb2K5O2Br3", "space_group": "I4/mmm", "property": "effective masses", "method": {"name": "r²SCAN+rVV10 without spin–orbit coupling or phonons, as the bare bands' conductivity masses, averaged over each edge's carriers at 300 K", "program": "The DFT code and BoltzTraP2 26.3.1"}, "notes": ["A carrier's mass is the harmonic mean over directions.", "The distance to the next band is the least at one k-point, among the states within 0.1 eV of the edge.", "Values are capped at 50 mₑ. A heavier mass is only rough, and the interpolation's noise can make it far too light.", "The remaining notes are on the crystal's structure and ground state.", "The gap in r²SCAN+rVV10 is typically 20 to 30% too narrow, by our tests."], "caution": "Some of these results are doubtful; see the notes after them.", "structure": {"cell": {"a": 5.143, "c": 27.315}, "sites": [["Rb", "4e", 0, 0, 0.1919], ["K", "2a", 0, 0, 0], ["K", "8g", 0, 0.5, 0.0932], ["O", "4e", 0, 0, 0.095], ["Br", "2b", 0, 0, 0.5], ["Br", "4e", 0, 0, 0.3205]], "relaxed_in": "r²SCAN+rVV10", "starting_structure": "a calculated one from the Alexandria database"}, "values": {"electron_mass_mₑ": 0.42, "electron_masses_by_direction_mₑ": {"in the ab plane": 0.4, "along c": 0.46}, "electron_density_of_states_mass_mₑ": 0.41, "effective_density_of_conduction_states_at_300_K_per_cm3": 6.5e+18, "conduction_bottom_at": "Γ", "distance_to_the_next_conduction_band_eV": 0.8, "hole_mass_mₑ": 1.9, "hole_masses_by_direction_mₑ": {"in the ab plane": 1.3, "along c": "over 50"}, "hole_density_of_states_mass_mₑ": 5.2, "effective_density_of_valence_states_at_300_K_per_cm3": 3e+20, "valence_top_at": "Γ", "distance_to_the_next_valence_band_eV": 0.0}, "ground_state": {"method": "r²SCAN+rVV10", "program": "dft", "energy_above_hull_meV_per_atom": 0, "magnetic_order": "none"}, "notes_on_the_results": {"notes": ["Holes, whose edge lies at Γ: 1.29 mₑ in the ab plane and 160 along c, with a harmonic mean of 1.92. Their density-of-states mass, with all bands and valleys, is 5.22 mₑ. Two bands meet at the edge, to within 5 meV.", "The gap of these bands, 1.25 eV, is well under HSE06's with spin–orbit coupling, 2.15, so their edges may be other states than the real ones, or have other shapes."], "on_the_method": {"known_error": "These bands' gap is far from HSE06's, which our tests don't cover, and a light band's mass can then be off by a factor of two or more."}}, "run_times": {"this_property": ["r²SCAN+rVV10 single point with band energies, 2 runs (12 atoms, 25 k-points): 10 s (bands at 1 k-point) and 14 s (bands at 22 k-points) on 4 vCPUs (Intel Xeon).", "r²SCAN+rVV10 single point with band energies, 5 runs (12 atoms, 25 k-points): from 8 s (bands at 101 k-points) to 18 s (bands at 320 k-points) on 16 vCPUs, summing to 63 s.", "BoltzTraP2, band interpolation and Boltzmann transport (12 atoms, 6 bands, 445 irreducible k-points): 8 s on 4 vCPUs (Intel Xeon).", "Together these used 19 vCPU-minutes."]}}